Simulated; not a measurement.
{"series": "Fluorite oxides with 1 La on cation sites and 1 Ta on cation sites, in a cell of 32 formula units, stress-free", "what_changes": "the host", "about": "These values are gathered from the members' own records, and the series may have further members that aren't given here. A pair of members is compared in the methods that have both. The methods disagree on it if two put it in opposite orders, each by more than any stated margin, and it's otherwise too close to tell if one is within that margin. Signs are counted likewise. A percentage is null where the mean size is within the margin. Agreement between methods doesn't show that they're right.", "quantities": [{"quantity": "the monoclinic (P2₁/c) phase's energy over the polar phase's, in meV per formula unit", "methods_and_checks": ["DFT, from structures that the learned potential PET-MAD proposed. Each semilocal functional has its own relaxations, and any other method is a single point on those of r²SCAN+rVV10. The nearest checks against measurements follow, for r²SCAN+rVV10. The tetragonal phase's energy over the monoclinic's at 0 K, against the heats of that change in hot HfO2 and ZrO2: 28% too high on 2 values (mark 30%); the change is 98% off. This missed our marks. Whether the dopants with which one lab found a high remanent polarisation (Y, La, Sr, Ba, Nd, Sm and Er) favour polar over monoclinic HfO2, at 6.25%, more than those with a low one (Al, Ga, In, Mg, Co and Ni): 42 of 42 pairs go the right way. This met our marks. The order within either group wasn't tested. Which way HfO2's phases move with more Y, Sr, Ba, Mg or Ce, against experiment: 5 of 6 go the right way. This met our marks. The wrong one is Mg's."], "members": [{"member": "Hf0.5Zr0.5O2", "r²SCAN+rVV10": -29.8, "r²SCAN": -45.5, "PBEsol": -46.9, "LDA": -35.0, "HSE06": -54.2}, {"member": "HfO2", "r²SCAN+rVV10": -34.4, "r²SCAN": -51.0, "PBEsol": -51.0, "LDA": -39.8, "HSE06": -58.5}, {"member": "ZrO2", "r²SCAN+rVV10": -25.8, "r²SCAN": -40.8, "PBEsol": -43.8, "LDA": -31.0, "HSE06": -51.3}], "agreement": {"margin": 2.0, "all methods": {"on_each_member's_sign": {"agree": 3, "disagree": 0}, "on_each_pair's_order": {"agree": 3, "disagree": 0}}, "r²SCAN against r²SCAN+rVV10": {"on_each_member's_sign": {"agree": 3, "disagree": 0}, "on_each_pair's_order": {"agree": 3, "disagree": 0}, "mean_difference": -15.8, "mean_absolute_difference_as_percent_of_the_mean_size": 52.6, "mean_absolute_difference_in_changes_between_members_as_percent_of_their_mean_size": 18.6}, "PBEsol against r²SCAN+rVV10": {"on_each_member's_sign": {"agree": 3, "disagree": 0}, "on_each_pair's_order": {"agree": 3, "disagree": 0}, "mean_difference": -17.2, "mean_absolute_difference_as_percent_of_the_mean_size": 57.4, "mean_absolute_difference_in_changes_between_members_as_percent_of_their_mean_size": 16.3}, "LDA against r²SCAN+rVV10": {"on_each_member's_sign": {"agree": 3, "disagree": 0}, "on_each_pair's_order": {"agree": 3, "disagree": 0}, "mean_difference": -5.27, "mean_absolute_difference_as_percent_of_the_mean_size": 17.6, "mean_absolute_difference_in_changes_between_members_as_percent_of_their_mean_size": 2.3}, "HSE06 against r²SCAN+rVV10": {"on_each_member's_sign": {"agree": 3, "disagree": 0}, "on_each_pair's_order": {"agree": 3, "disagree": 0}, "mean_difference": -24.7, "mean_absolute_difference_as_percent_of_the_mean_size": 82.2, "mean_absolute_difference_in_changes_between_members_as_percent_of_their_mean_size": 16.3}}}, {"quantity": "the tetragonal (P4₂/nmc) phase's energy over the polar phase's, in meV per formula unit", "methods_and_checks": ["DFT, from structures that the learned potential PET-MAD proposed. Each semilocal functional has its own relaxations, and any other method is a single point on those of r²SCAN+rVV10. The nearest checks against measurements follow, for r²SCAN+rVV10. The tetragonal phase's energy over the monoclinic's at 0 K, against the heats of that change in hot HfO2 and ZrO2: 28% too high on 2 values (mark 30%); the change is 98% off. This missed our marks. Whether the dopants with which one lab found a high remanent polarisation (Y, La, Sr, Ba, Nd, Sm and Er) favour polar over monoclinic HfO2, at 6.25%, more than those with a low one (Al, Ga, In, Mg, Co and Ni): 42 of 42 pairs go the right way. This met our marks. The order within either group wasn't tested. Which way HfO2's phases move with more Y, Sr, Ba, Mg or Ce, against experiment: 5 of 6 go the right way. This met our marks. The wrong one is Mg's."], "members": [{"member": "Hf0.5Zr0.5O2", "note": "Its own record lists a doubt. Of the Hf and Zr that could have eight bonds in the tetragonal cell, fewer keep them in r²SCAN (40%) than in r²SCAN+rVV10 (100%). So that cell has distorted there, and part of the difference between the functionals is one of structure.", "r²SCAN+rVV10": 46.8, "PBEsol": 43.7, "LDA": 33.8, "HSE06": 47.4}, {"member": "HfO2", "note": "Its own record lists a doubt. The cell that is listed as tetragonal is so only on average. It has distorted with the cell's own period, and only 50% of the Hf and Zr that could have eight bonds keep them. An undistorted tetragonal phase would lie higher.", "r²SCAN+rVV10": 67.0, "r²SCAN": 66.0, "PBEsol": 61.0, "LDA": 57.3, "HSE06": 61.7}, {"member": "ZrO2", "r²SCAN+rVV10": 23.1, "r²SCAN": 25.7, "PBEsol": 22.4, "LDA": 7.8, "HSE06": 28.0}]}, {"quantity": "the polar phase's gap, in eV", "methods_and_checks": ["DFT, from structures that the learned potential PET-MAD proposed. Each semilocal functional has its own relaxations, and any other method is a single point on those of r²SCAN+rVV10. The gap counts a defect's level. The nearest checks against measurements follow. The HSE06 gap, against a film of Hf0.5Zr0.5O2: 6% too high on 1 value (mark 10%). This met our marks."], "members": [{"member": "Hf0.5Zr0.5O2", "r²SCAN+rVV10": 4.17, "r²SCAN": 4.19, "PBEsol": 3.68, "LDA": 3.66, "HSE06": 5.31}, {"member": "HfO2", "r²SCAN+rVV10": 4.16, "r²SCAN": 4.19, "PBEsol": 3.68, "LDA": 3.66, "HSE06": 5.31}, {"member": "ZrO2", "r²SCAN+rVV10": 4.11, "r²SCAN": 4.13, "PBEsol": 3.61, "LDA": 3.6, "HSE06": 5.23}], "agreement": {"margin": 0.03, "all methods": {"on_each_member's_sign": {"agree": 3, "disagree": 0}, "on_each_pair's_order": {"agree": 2, "disagree": 0, "too_close_to_tell": 1}}, "r²SCAN against r²SCAN+rVV10": {"on_each_member's_sign": {"agree": 3, "disagree": 0}, "on_each_pair's_order": {"agree": 2, "disagree": 0, "too_close_to_tell": 1}, "mean_difference": 0.0233, "mean_absolute_difference_as_percent_of_the_mean_size": 0.6, "mean_absolute_difference_in_changes_between_members_as_percent_of_their_mean_size": 16.7}, "PBEsol against r²SCAN+rVV10": {"on_each_member's_sign": {"agree": 3, "disagree": 0}, "on_each_pair's_order": {"agree": 2, "disagree": 0, "too_close_to_tell": 1}, "mean_difference": -0.49, "mean_absolute_difference_as_percent_of_the_mean_size": 11.8, "mean_absolute_difference_in_changes_between_members_as_percent_of_their_mean_size": 33.3}, "LDA against r²SCAN+rVV10": {"on_each_member's_sign": {"agree": 3, "disagree": 0}, "on_each_pair's_order": {"agree": 2, "disagree": 0, "too_close_to_tell": 1}, "mean_difference": -0.507, "mean_absolute_difference_as_percent_of_the_mean_size": 12.2, "mean_absolute_difference_in_changes_between_members_as_percent_of_their_mean_size": 16.7}, "HSE06 against r²SCAN+rVV10": {"on_each_member's_sign": {"agree": 3, "disagree": 0}, "on_each_pair's_order": {"agree": 2, "disagree": 0, "too_close_to_tell": 1}, "mean_difference": 1.14, "mean_absolute_difference_as_percent_of_the_mean_size": 27.4, "mean_absolute_difference_in_changes_between_members_as_percent_of_their_mean_size": 50.0}}}, {"quantity": "the barrier to uniform reversal by the tetragonal structure, in meV per formula unit", "methods_and_checks": ["DFT, from structures that the learned potential PET-MAD proposed. Each semilocal functional has its own relaxations, and any other method is a single point on those of r²SCAN+rVV10. A barrier is its top over the starting state, so it leaves out the larger climb from any lower structure on the way. Barriers have no measured values. The nearest checks against measurements follow, for r²SCAN+rVV10. The steepest slope of a uniform reversal's energy against its polarisation, on the route where it's least, against the coercive fields along c of (111) HfO2 films with Ce, Y or Zr: 7.7 times as large on 5 values (mark 50%). This missed our marks. Films switch by nuclei and moving walls."], "members": [{"member": "Hf0.5Zr0.5O2", "r²SCAN+rVV10": 56.6, "r²SCAN": 66.9, "PBEsol": 53.6, "LDA": 50.2, "HSE06": 54.3}, {"member": "HfO2", "r²SCAN+rVV10": 76.5, "r²SCAN": 75.1, "PBEsol": 70.8, "LDA": 69.9, "HSE06": 71.2}, {"member": "ZrO2", "r²SCAN+rVV10": 38.2, "r²SCAN": 37.5, "PBEsol": 36.4, "LDA": 34.4, "HSE06": 37.4}], "agreement": {"margin": 2.0, "all methods": {"on_each_member's_sign": {"agree": 3, "disagree": 0}, "on_each_pair's_order": {"agree": 3, "disagree": 0}}, "r²SCAN against r²SCAN+rVV10": {"on_each_member's_sign": {"agree": 3, "disagree": 0}, "on_each_pair's_order": {"agree": 3, "disagree": 0}, "mean_difference": 2.73, "mean_absolute_difference_as_percent_of_the_mean_size": 7.2, "mean_absolute_difference_in_changes_between_members_as_percent_of_their_mean_size": 30.5}, "PBEsol against r²SCAN+rVV10": {"on_each_member's_sign": {"agree": 3, "disagree": 0}, "on_each_pair's_order": {"agree": 3, "disagree": 0}, "mean_difference": -3.5, "mean_absolute_difference_as_percent_of_the_mean_size": 6.1, "mean_absolute_difference_in_changes_between_members_as_percent_of_their_mean_size": 10.2}, "LDA against r²SCAN+rVV10": {"on_each_member's_sign": {"agree": 3, "disagree": 0}, "on_each_pair's_order": {"agree": 3, "disagree": 0}, "mean_difference": -5.6, "mean_absolute_difference_as_percent_of_the_mean_size": 9.8, "mean_absolute_difference_in_changes_between_members_as_percent_of_their_mean_size": 7.3}, "HSE06 against r²SCAN+rVV10": {"on_each_member's_sign": {"agree": 3, "disagree": 0}, "on_each_pair's_order": {"agree": 3, "disagree": 0}, "mean_difference": -2.8, "mean_absolute_difference_as_percent_of_the_mean_size": 4.9, "mean_absolute_difference_in_changes_between_members_as_percent_of_their_mean_size": 11.7}}}, {"quantity": "the barrier to uniform reversal across the cation planes, in meV per formula unit", "methods_and_checks": ["DFT, from structures that the learned potential PET-MAD proposed. Each semilocal functional has its own relaxations, and any other method is a single point on those of r²SCAN+rVV10. A barrier is its top over the starting state, so it leaves out the larger climb from any lower structure on the way. Barriers have no measured values. The nearest checks against measurements follow, for r²SCAN+rVV10. The steepest slope of a uniform reversal's energy against its polarisation, on the route where it's least, against the coercive fields along c of (111) HfO2 films with Ce, Y or Zr: 7.7 times as large on 5 values (mark 50%). This missed our marks. Films switch by nuclei and moving walls."], "members": [{"member": "Hf0.5Zr0.5O2", "r²SCAN+rVV10": 142.9, "r²SCAN": 155.7, "PBEsol": 145.8, "LDA": 141.9, "HSE06": 174.8}, {"member": "HfO2", "r²SCAN+rVV10": 160.4, "r²SCAN": 173.6, "PBEsol": 160.8, "LDA": 156.6, "HSE06": 190.3}, {"member": "ZrO2", "r²SCAN+rVV10": 126.6, "r²SCAN": 139.0, "PBEsol": 130.7, "LDA": 127.8, "HSE06": 159.4}], "agreement": {"margin": 2.0, "all methods": {"on_each_member's_sign": {"agree": 3, "disagree": 0}, "on_each_pair's_order": {"agree": 3, "disagree": 0}}, "r²SCAN against r²SCAN+rVV10": {"on_each_member's_sign": {"agree": 3, "disagree": 0}, "on_each_pair's_order": {"agree": 3, "disagree": 0}, "mean_difference": 12.8, "mean_absolute_difference_as_percent_of_the_mean_size": 8.9, "mean_absolute_difference_in_changes_between_members_as_percent_of_their_mean_size": 2.4}, "PBEsol against r²SCAN+rVV10": {"on_each_member's_sign": {"agree": 3, "disagree": 0}, "on_each_pair's_order": {"agree": 3, "disagree": 0}, "mean_difference": 2.47, "mean_absolute_difference_as_percent_of_the_mean_size": 1.7, "mean_absolute_difference_in_changes_between_members_as_percent_of_their_mean_size": 10.9}, "LDA against r²SCAN+rVV10": {"on_each_member's_sign": {"agree": 3, "disagree": 0}, "on_each_pair's_order": {"agree": 3, "disagree": 0}, "mean_difference": -1.2, "mean_absolute_difference_as_percent_of_the_mean_size": 1.4, "mean_absolute_difference_in_changes_between_members_as_percent_of_their_mean_size": 14.8}, "HSE06 against r²SCAN+rVV10": {"on_each_member's_sign": {"agree": 3, "disagree": 0}, "on_each_pair's_order": {"agree": 3, "disagree": 0}, "mean_difference": 31.5, "mean_absolute_difference_as_percent_of_the_mean_size": 22.0, "mean_absolute_difference_in_changes_between_members_as_percent_of_their_mean_size": 8.6}}}, {"quantity": "the barrier on the lowest free path found, in meV per formula unit", "methods_and_checks": ["DFT, from structures that the learned potential PET-MAD proposed. Each semilocal functional has its own relaxations, and any other method is a single point on those of r²SCAN+rVV10. A barrier is its top over the starting state, so it leaves out the larger climb from any lower structure on the way. On a free path the rows of atoms needn't reverse in step, so its barrier depends on the cell's size. The main method is r²SCAN+rVV10. The other methods have only the saddle that is highest in the main one. Barriers have no measured values. The nearest checks against measurements follow, for r²SCAN+rVV10. The steepest slope of a uniform reversal's energy against its polarisation, on the route where it's least, against the coercive fields along c of (111) HfO2 films with Ce, Y or Zr: 7.7 times as large on 5 values (mark 50%). This missed our marks. Films switch by nuclei and moving walls."], "members": [{"member": "Hf0.5Zr0.5O2", "r²SCAN+rVV10": 50.1, "r²SCAN": 48.4, "PBEsol": 47.1, "LDA": 41.8}, {"member": "HfO2", "r²SCAN+rVV10": 59.0, "PBEsol": 58.0, "LDA": 58.3}, {"member": "ZrO2", "r²SCAN+rVV10": 31.9, "r²SCAN": 30.7, "PBEsol": 30.9, "LDA": 26.2, "HSE06": 31.7}]}, {"quantity": "the polarisation that reverses by the tetragonal structure, in μC/cm²", "methods_and_checks": ["DFT, from structures that the learned potential PET-MAD proposed. Each semilocal functional has its own relaxations, and any other method is a single point on those of r²SCAN+rVV10. The nearest checks against measurements follow, for r²SCAN+rVV10. The polarisation by the tetragonal route, against spontaneous ones inferred from Y-doped HfO2 films: 12% off on 3 values (mark 20%). This met our marks. That polarisation, against √3 times the remanent one of (111) HfO2 films with Ce, Y or Zr: 2.1 times as large on 5 values (mark 20%); the changes are 46% off; 2 of 2 go the right way. This missed our marks. A remanent value counts only the part of a film that is polar and switches."], "members": [{"member": "Hf0.5Zr0.5O2", "r²SCAN+rVV10": 52.8, "r²SCAN": 50.7, "PBEsol": 53.3, "LDA": 55.7}, {"member": "HfO2", "r²SCAN+rVV10": 53.2, "r²SCAN": 51.0, "PBEsol": 53.4, "LDA": 55.9}, {"member": "ZrO2", "r²SCAN+rVV10": 52.5, "r²SCAN": 50.3, "PBEsol": 53.2, "LDA": 55.4}], "agreement": {"margin": 0.3, "all methods": {"on_each_member's_sign": {"agree": 3, "disagree": 0}, "on_each_pair's_order": {"agree": 0, "disagree": 0, "too_close_to_tell": 3}}, "r²SCAN against r²SCAN+rVV10": {"on_each_member's_sign": {"agree": 3, "disagree": 0}, "on_each_pair's_order": {"agree": 1, "disagree": 0, "too_close_to_tell": 2}, "mean_difference": -2.17, "mean_absolute_difference_as_percent_of_the_mean_size": 4.1, "mean_absolute_difference_in_changes_between_members_as_percent_of_their_mean_size": 14.3}, "PBEsol against r²SCAN+rVV10": {"on_each_member's_sign": {"agree": 3, "disagree": 0}, "on_each_pair's_order": {"agree": 0, "disagree": 0, "too_close_to_tell": 3}, "mean_difference": 0.467, "mean_absolute_difference_as_percent_of_the_mean_size": 0.9, "mean_absolute_difference_in_changes_between_members_as_percent_of_their_mean_size": 71.4}, "LDA against r²SCAN+rVV10": {"on_each_member's_sign": {"agree": 3, "disagree": 0}, "on_each_pair's_order": {"agree": 1, "disagree": 0, "too_close_to_tell": 2}, "mean_difference": 2.83, "mean_absolute_difference_as_percent_of_the_mean_size": 5.4, "mean_absolute_difference_in_changes_between_members_as_percent_of_their_mean_size": 28.6}}}, {"quantity": "the polarisation that reverses across the cation planes, in μC/cm²", "methods_and_checks": ["DFT, from structures that the learned potential PET-MAD proposed. Each semilocal functional has its own relaxations, and any other method is a single point on those of r²SCAN+rVV10. The nearest checks against measurements follow, for r²SCAN+rVV10. The polarisation by the tetragonal route, against spontaneous ones inferred from Y-doped HfO2 films: 12% off on 3 values (mark 20%). This met our marks. That polarisation, against √3 times the remanent one of (111) HfO2 films with Ce, Y or Zr: 2.1 times as large on 5 values (mark 20%); the changes are 46% off; 2 of 2 go the right way. This missed our marks. A remanent value counts only the part of a film that is polar and switches."], "members": [{"member": "Hf0.5Zr0.5O2", "r²SCAN+rVV10": 67.5, "r²SCAN": 68.9, "PBEsol": 67.3, "LDA": 67.0}, {"member": "HfO2", "r²SCAN+rVV10": 68.0, "r²SCAN": 69.5, "PBEsol": 68.0, "LDA": 67.5}, {"member": "ZrO2", "r²SCAN+rVV10": 66.9, "r²SCAN": 68.4, "PBEsol": 66.8, "LDA": 66.5}], "agreement": {"margin": 0.3, "all methods": {"on_each_member's_sign": {"agree": 3, "disagree": 0}, "on_each_pair's_order": {"agree": 3, "disagree": 0}}, "r²SCAN against r²SCAN+rVV10": {"on_each_member's_sign": {"agree": 3, "disagree": 0}, "on_each_pair's_order": {"agree": 3, "disagree": 0}, "mean_difference": 1.47, "mean_absolute_difference_as_percent_of_the_mean_size": 2.2, "mean_absolute_difference_in_changes_between_members_as_percent_of_their_mean_size": 9.1}, "PBEsol against r²SCAN+rVV10": {"on_each_member's_sign": {"agree": 3, "disagree": 0}, "on_each_pair's_order": {"agree": 3, "disagree": 0}, "mean_difference": -0.1, "mean_absolute_difference_as_percent_of_the_mean_size": 0.1, "mean_absolute_difference_in_changes_between_members_as_percent_of_their_mean_size": 18.2}, "LDA against r²SCAN+rVV10": {"on_each_member's_sign": {"agree": 3, "disagree": 0}, "on_each_pair's_order": {"agree": 3, "disagree": 0}, "mean_difference": -0.467, "mean_absolute_difference_as_percent_of_the_mean_size": 0.7, "mean_absolute_difference_in_changes_between_members_as_percent_of_their_mean_size": 9.1}}}]}